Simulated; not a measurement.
{"formula": "Ce2CdN2Te2", "space_group": "P4_2/nmc", "property": "effective masses", "method": {"name": "r²SCAN without spin–orbit coupling or phonons, as the bare bands' conductivity masses, averaged over each edge's carriers at 300 K", "program": "The DFT code and BoltzTraP2 26.3.1"}, "notes": ["A carrier's mass is the harmonic mean over directions.", "The distance to the next band is the least at one k-point, among the states within 0.1 eV of the edge.", "Spin–orbit coupling on its heavy atoms can change the masses markedly.", "Spin–orbit coupling splits a degenerate valence top, and can make the holes' density-of-states mass lighter.", "The remaining notes are on the crystal's structure and ground state.", "With spin–orbit coupling a gap in r²SCAN is usually too narrow, so it needn't be nearer the real one than the gap without."], "caution": "Some of these results are doubtful; see the notes after them.", "structure": {"origin_choice": 2, "cell": {"a": 4.075, "c": 19.895}, "sites": [["Ce", "4d", 0.25, 0.25, 0.0542], ["Cd", "2a", 0.75, 0.25, 0.75], ["N", "4c", 0.75, 0.25, 0.5006], ["Te", "4d", 0.25, 0.25, 0.3481]], "relaxed_in": "r²SCAN", "starting_structure": "a calculated one, made by putting other elements into a structure from the Materials Project or the Crystallography Open Database and relaxing it with the learned potential PET-OMat"}, "values": {"electron_mass_mₑ": 14, "electron_masses_by_direction_mₑ": {"in the ab plane": 11, "along c": 40}, "electron_density_of_states_mass_mₑ": 20, "effective_density_of_conduction_states_at_300_K_per_cm3": 2.3e+21, "conduction_bottom_at": "Γ", "distance_to_the_next_conduction_band_eV": 0.0, "hole_mass_mₑ": 0.59, "hole_masses_by_direction_mₑ": {"in the ab plane": 0.45, "along c": 1.6}, "hole_density_of_states_mass_mₑ": 1.8, "effective_density_of_valence_states_at_300_K_per_cm3": 6.2e+19, "valence_top_at": "Γ", "distance_to_the_next_valence_band_eV": 0.0}, "ground_state": {"method": "r²SCAN", "program": "dft", "energy_above_hull_meV_per_atom": 45, "magnetic_order": "none"}, "notes_on_the_results": {"notes": ["Two bands meet at the conduction bottom, to within 5 meV.", "Two bands meet at the valence top, to within 5 meV.", "The conduction band may be cerium's 4f, which r²SCAN misplaces.", "The remaining notes are on the crystal's structure and ground state.", "Without spin–orbit coupling, a narrow gap in r²SCAN of a compound of Sb, Te, Hg or Tl can be too wide as well as too narrow."], "on_the_method": {"known_error": "We have no test on bands as narrow as its electrons', whose masses depend strongly on the functional, and whose real carriers often hop as small polarons."}}, "run_times": {"this_property": ["r²SCAN single point with band energies, 2 runs (14 atoms, 64 k-points): 13 s (bands at 2 k-points) and 22 s (bands at 30 k-points) on 4 vCPUs (Intel Xeon).", "r²SCAN single point with band energies, 5 runs (14 atoms, 64 k-points): from 17 s (bands at 124 k-points) to 37 s (bands at 320 k-points) on 16 vCPUs (Intel Xeon), summing to 2.3 min.", "BoltzTraP2, band interpolation and Boltzmann transport (14 atoms, 28 bands, 620 irreducible k-points): 27 s on 4 vCPUs (Intel Xeon).", "Together these used 41 vCPU-minutes."]}}